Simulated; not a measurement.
{"formula": "Cs3Rb3MnCl8", "space_group": "R-3m", "property": "band gap", "method": {"name": "HSE06, without phonons or spin–orbit coupling", "program": "dft"}, "notes": ["The least direct gap is taken within one spin.", "Excitations within a partly filled d shell can absorb light far below this gap.", "Coordinates of k are in the reciprocal axes of the conventional cell.", "The remaining notes are on the crystal's structure and ground state.", "r²SCAN+U+rVV10 can choose the wrong magnetic order, or give one to a crystal that really has none."], "caution": "The crystal's structure or ground state is in some doubt; see the notes after the results.", "values": {"band_gap_eV": 4.74, "gap_type": "indirect, but nearly direct", "valence_top_at": "zone-boundary point k = (0, 0.5, 1)", "conduction_bottom_at": "Γ", "least_direct_gap_eV": 4.77, "least_direct_gap_at": "Γ", "sizes_of_the_largest_moments_within_atomic_spheres_μB": {"Mn": 4.56}}, "structure": {"cell": {"a": 9.168, "c": 23.548}, "sites": [["Cs", "9d", 0.5, 0, 0.5], ["Rb", "9e", 0.5, 0, 0], ["Mn", "3a", 0, 0, 0], ["Cl", "6c", 0, 0, 0.256], ["Cl", "18h", 0.1344, 0.8656, 0.0632]], "relaxed_in": "r²SCAN+U+rVV10 (U = 1.7 eV on Mn)", "starting_structure": "a calculated one from the Alexandria database"}, "ground_state": {"method": "r²SCAN+U+rVV10", "program": "dft", "energy_above_hull_meV_per_atom": 59, "band_gap_eV": 3.95, "magnetic_order": "ferromagnetic", "kind_of_order_is_decided_in_this_method": false}, "notes_on_the_results": {"notes": ["Both edges belong to the majority spin.", "The remaining notes are on the crystal's structure and ground state.", "The magnetic order is undecided, since the lowest states are too close to rank with confidence. The spins lie 9.2 Å or more apart and hardly couple, so they would be paramagnetic at all but the lowest temperatures.", "The gap depends on the order: in r²SCAN+U+rVV10 and on the same k-points, another state, with opposed spins and no net moment, has a gap that is 0.08 eV wider."], "on_the_method": {"known_error": "We have no test on such salts of divalent manganese, and in our tests on ten ionic halides without moments, to which it gave 4 to 6 eV, HSE06 was 1.1 to 2.6 eV narrower than the measured band gap."}}, "run_times": {"this_property": ["HSE06 single point (15 atoms, 2×2×2 k-mesh, spin-polarised): 13 s on 16 vCPUs (Intel Xeon)."]}}